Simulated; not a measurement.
{"formula": "ScMg2Ag8", "space_group": "C2/m", "property": "orbital make-up of the electronic states", "method": {"name": "r²SCAN, with Löwdin's projections of the states", "program": "our DFT code", "known_error": "In our tests on 61 crystals, our DFT code and VASP agreed within 0.05 eV on a centre and 1 point on a share nine times in ten, but another choice of orbitals often changes a share by 10 to 60% of itself, and typically moves a centre by 0.1 eV, or by 0.3 for an early metal's d and 0.7 for a metal's p."}, "notes": ["Our DFT code projects the states on free atoms' orbitals, made orthogonal by Löwdin's method, and our own script averages over energy, so counts and shares are approximate.", "A shell's centre is the mean energy of the middle 80% of its filled states, over all its element's atoms, and its marks are the means around their 10% and 90% points. Its count includes its share of the bonds, so a formally empty shell has one too.", "Energies are from the Fermi level, and states are counted down to −12 eV, or −17 for Sc 3d. A shell may have gaps between its marks, so its centre is a mean and needn't be a level. Weight in a distant band can pull a mark far out, and the centre too.", "Densities of states are of both spins, and are converged to about 5%, except beside narrow peaks and in dips. Those at the Fermi level are averaged over about 0.1 eV, so beside a steep edge they take in its tail.", "The d shell of Sc is wide enough to take in part of the neighbours' states, so its weight in the filled states and at the Fermi level can be too high."], "caution": "Some of these results are doubtful; see the notes after them.", "values": {"filled_shells": {"Sc 3d": {"electrons_per_atom": 1.9, "centre_eV": -2.19, "lower_mark_eV": -6.0, "upper_mark_eV": -0.2}, "Ag 4d": {"electrons_per_atom": 9.8, "centre_eV": -5.17, "lower_mark_eV": -6.3, "upper_mark_eV": -4.0}}, "states_at_the_fermi_level_per_eV_per_atom": 0.31, "mean_states_per_eV_per_atom_in_ranges_from_the_fermi_level": {"−1.5 to 0 eV": 0.31, "−0.3 to 0 eV": 0.31, "0 to 0.3 eV": 0.31, "0 to 1.5 eV": 0.46}, "shares_at_the_fermi_level_percent": {"Sc 3d": 26, "Ag 4d": 8, "the rest": 67}, "states_at_the_fermi_level_per_eV_per_atom_of_its_element": {"Sc 3d": 0.88, "Ag 4d": 0.034}}, "structure": {"cell": {"a": 14.823, "b": 4.131, "c": 6.639, "beta": 106.43}, "sites": [["Sc", "2a", 0, 0, 0], ["Mg", "4i", 0.2757, 0, 0.3499], ["Ag", "4i", 0.0946, 0, 0.4576], ["Ag", "4i", 0.1809, 0, 0.9094], ["Ag", "4i", 0.3611, 0, 0.8103], ["Ag", "4i", 0.4568, 0, 0.2741]], "relaxed_in": "r²SCAN", "starting_structure": "a calculated one from the Alexandria database"}, "ground_state": {"method": "r²SCAN", "program": "our DFT code", "energy_above_hull_meV_per_atom": 24, "magnetic_order": "none"}, "notes_on_the_results": {"notes": ["Within 1.5 eV of the Fermi level the density of states, per eV and atom and averaged over about 0.1 eV, is highest (0.67) at +1.00 eV. Within 1.5 eV of the Fermi level it is lowest (0.29) at −1.30 eV.", "The rest of the states lies in shells that aren't named, such as most elements' outer s, or in no orbital, as between the atoms. At the Fermi level it is so large that the named shells are a poor description. Most metals' empty p shells aren't projected on, so their neighbours' counts and shares take in part of that weight."]}, "run_times": {"this_property": ["Our DFT code, r²SCAN single point with density of states (11 atoms, 486 k-points, 3,179-point k-mesh for the density of states): 2.0 min on 16 vCPUs (Intel Xeon)."]}}